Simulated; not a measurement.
{"formula": "La3Pd12Ga", "space_group": "P4/mmm", "property": "electric field gradients and quadrupole couplings", "method": {"name": "r²SCAN", "program": "our DFT code", "known_error": "In our tests on 74 crystals, 83 quadrupole couplings of various elements lay typically 10% from the measured ones, and within 25% four times in five, though small ones can be far off."}, "notes": ["The gradients are for atoms at rest. Vzz is the tensor's principal value of largest size. A coupling is the size of eQVzz/h, for the isotope's tabulated quadrupole moment Q (Stone, IAEA, INDC(NDS)-0833, 2021). A site's number counts its element's sites in the structure's order."], "caution": "Some of these results are doubtful; see the notes after them.", "values": {"sites": {"La1": {"Vzz_1e21_V_per_m2": null}, "La2": {"Vzz_1e21_V_per_m2": -0.52, "asymmetry": 0.0, "isotope": "139La", "quadrupole_coupling_size_MHz": 2.61, "highest_NQR_line_MHz": 0.559}, "Pd1": {"Vzz_1e21_V_per_m2": -12.5, "asymmetry": 0.0, "isotope": "105Pd", "quadrupole_coupling_size_MHz": 200, "highest_NQR_line_MHz": 60.0}, "Pd2": {"Vzz_1e21_V_per_m2": -4.8, "asymmetry": 0.0, "isotope": "105Pd", "quadrupole_coupling_size_MHz": 76.6, "highest_NQR_line_MHz": 23.0}, "Pd3": {"Vzz_1e21_V_per_m2": -14.4, "asymmetry": 0.0, "isotope": "105Pd", "quadrupole_coupling_size_MHz": 230, "highest_NQR_line_MHz": 68.9}, "Pd4": {"Vzz_1e21_V_per_m2": -12.7, "asymmetry": 0.05, "isotope": "105Pd", "quadrupole_coupling_size_MHz": 203, "highest_NQR_line_MHz": 61.0}, "Pd5": {"Vzz_1e21_V_per_m2": -9.52, "asymmetry": 0.05, "isotope": "105Pd", "quadrupole_coupling_size_MHz": 152, "highest_NQR_line_MHz": 45.5}, "Ga": {"Vzz_1e21_V_per_m2": -2.14, "asymmetry": 0.0, "Vzz_axis": "along c", "isotope": "69Ga", "quadrupole_coupling_size_MHz": 8.83, "highest_NQR_line_MHz": 4.41}}}, "structure": {"cell": {"a": 4.183, "c": 16.107}, "sites": [["La", "1a", 0, 0, 0], ["La", "2g", 0, 0, 0.2629], ["Pd", "1c", 0.5, 0.5, 0], ["Pd", "1d", 0.5, 0.5, 0.5], ["Pd", "2h", 0.5, 0.5, 0.2624], ["Pd", "4i", 0, 0.5, 0.1306], ["Pd", "4i", 0, 0.5, 0.3942], ["Ga", "1b", 0, 0, 0.5]], "relaxed_in": "r²SCAN", "starting_structure": "a calculated one from the Alexandria database"}, "ground_state": {"method": "r²SCAN", "program": "our DFT code", "energy_above_hull_meV_per_atom": 34, "magnetic_order": "none"}, "notes_on_the_results": {"notes": ["In 10²¹ V/m², Vzz comes out as +0.11 (asymmetry 0.00) at La1. That isn't given as a value, since it changes much with the k-points.", "By Löwdin's projections, Ga's p orbital along the axis of Vzz holds 0.69 electrons, and the two across it 0.64 each on average. These counts move charge from anions to cations, so they compare only between sites with like neighbours, and to about 0.03 electron. In our tests an imbalance of under 0.2 electron followed the gradient poorly.", "The gradient at Pd1, Pd2, Pd3, Pd4 and Pd5 is what is left of large parts that cancel. In our repeats of gradients over 0.3 × 10²¹ V/m² that passed our other checks, our DFT code's and VASP's sizes differed by over a quarter at 3 of 36 sites of Pd and 12 of 55 of Pt.", "At La2, Pd1, Pd2, Pd3, Pd4 and Pd5, a coarser mesh of k-points may change the gradient by up to a quarter, or by 0.04 × 10²¹ V/m² where it is small."]}, "run_times": {"this_property": ["Our DFT code, r²SCAN single point with electric field gradients (16 atoms, 676 k-points): 33 s on 16 vCPUs (Intel Xeon).", "Our DFT code, r²SCAN single point with electric field gradients (16 atoms, 324 k-points): 72 s on 4 vCPUs (Intel Xeon).", "Our DFT code, r²SCAN single point (16 atoms, 324 k-points): 1.7 min on 4 vCPUs (Intel Xeon).", "Together these used 20 vCPU-minutes."]}}